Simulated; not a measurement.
{"formula": "InNbB2O6", "space_group": "Pmn2_1", "property": "Seebeck coefficient against doping and temperature", "of": {"carriers": "holes"}, "method": {"name": "Boltzmann equation at a constant relaxation time, on HSE06's bands with spin–orbit coupling, as our own script fitted them to its levels and r²SCAN's", "program": "The DFT code and BoltzTraP2 26.3.1", "known_error": "In our only tests with gaps over 1 eV in r²SCAN, on three oxides and TiCoSb, whose gaps reach 2.2 eV, it fell short of all 14 measured coefficients, typically by a third. Our checks add no k-points between the lines that a note describes, so a value can occasionally be off by several times what they show, above all where many bands cross near an edge, as in a supercell."}, "notes": ["Each mass is that of one parabolic band with as many holes and the same conductivity or Seebeck coefficient.", "The values without an axis are for grains of all orientations side by side.", "While one sign of carrier conducts, the coefficient depends on how the relaxation time changes with energy, and not on its length. The second set of values has scattering in proportion to the density of states, which in doped crystals missed measurements by more, nearly always falling short, and sometimes had the wrong sign.", "The highest power factor is sought among the dopings of 10¹⁷ to 10²¹ per cm³ that give the coefficient the carriers' own sign, and leave the Fermi level within 0.5 eV of the gap.", "Doping only moves the Fermi level in the static crystal's bands, which is crude at 10²¹ per cm³. Phonon drag and polarons are left out, and whether the crystal can be so doped or so heated isn't calculated.", "The remaining notes are on the crystal's structure and ground state.", "The gap in r²SCAN is typically 20 to 30% too narrow, by our tests."], "structure": {"cell": {"a": 7.544, "b": 3.966, "c": 9.432}, "sites": [["In", "2a", 0, 0.1335, 0], ["Nb", "2a", 0, 0.6795, 0.3902], ["B", "4b", 0.1652, 0.471, 0.6785], ["O", "2a", 0, 0.1303, 0.3936], ["O", "2a", 0, 0.4117, 0.7413], ["O", "4b", 0.1799, 0.6187, 0.5497], ["O", "4b", 0.1912, 0.6289, 0.2532]], "relaxed_in": "r²SCAN", "starting_structure": "a calculated one from the Open Quantum Materials Database"}, "values": {"net_doping_per_cm3": [1e+18, 1e+19, 1e+20, 1e+21], "seebeck_coefficient_microvolt_per_K": {"300 K": [588, 390, 203, 70], "600 K": [685, 487, 292, 120], "900 K": [736, 538, 341, 154]}, "seebeck_coefficient_with_scattering_by_density_of_states_microvolt_per_K": {"300 K": [529, 332, 147, 32], "600 K": [624, 426, 233, 80], "900 K": [683, 485, 290, 118]}, "seebeck_coefficient_by_axis_microvolt_per_K": {"a": {"300 K": [null, 403, 217, 88], "600 K": [713, 515, 321, 152], "900 K": [777, 579, 382, 198]}, "b": {"300 K": [589, 392, 204, 73], "600 K": [687, 489, 295, 120], "900 K": [734, 536, 339, 149]}, "c": {"300 K": [581, 384, 195, 54], "600 K": [668, 470, 275, 100], "900 K": [716, 518, 321, 136]}}, "conductivity_over_relaxation_time_1e18_per_ohm_m_s": {"300 K": [0.015, 0.15, 1.5, 11], "600 K": [0.013, 0.13, 1.2, 11], "900 K": [0.011, 0.11, 1.1, 9.6]}, "conductivity_over_relaxation_time_by_axis_1e18_per_ohm_m_s": {"a": {"300 K": [null, 0.049, 0.49, 4.5], "600 K": [0.0048, 0.048, 0.48, 4.7], "900 K": [0.0048, 0.048, 0.48, 4.9]}, "b": {"300 K": [0.027, 0.26, 2.6, 21], "600 K": [0.022, 0.22, 2.2, 19], "900 K": [0.019, 0.19, 1.9, 17]}, "c": {"300 K": [0.015, 0.15, 1.4, 9.3], "600 K": [0.011, 0.11, 1.1, 8.0], "900 K": [0.0088, 0.088, 0.86, 6.9]}}, "fermi_level_below_the_valence_band_top_eV": {"300 K": [-0.11, -0.05, 0.02, 0.14], "600 K": [-0.29, -0.17, -0.04, 0.12], "900 K": [-0.48, -0.31, -0.12, 0.09]}, "conductivity_mass_in_electron_masses": {"300 K": [1.8, 1.8, 1.9, 2.5], "600 K": [2.2, 2.2, 2.3, 2.7], "900 K": [2.6, 2.6, 2.6, 2.9]}, "seebeck_mass_in_electron_masses": {"300 K": [2.1, 2.1, 2.1, 2.4], "600 K": [2.2, 2.2, 2.2, 2.3], "900 K": [2.2, 2.2, 2.2, 2.1]}, "highest_power_factor_over_relaxation_time_1e10_W_per_m_K2_s": {"300 K": 6.8, "600 K": 16, "900 K": 23}, "doping_at_that_power_factor_per_cm3": {"300 K": 3e+20, "600 K": 6e+20, "900 K": 8e+20}, "seebeck_coefficient_at_that_power_factor_microvolt_per_K": {"300 K": 137, "600 K": 156, "900 K": 169}, "gap_of_these_bands_eV": 3.25}, "ground_state": {"method": "r²SCAN", "program": "dft", "energy_above_hull_meV_per_atom": 55, "magnetic_order": "none"}, "notes_on_the_results": {"notes": ["The bands are r²SCAN's, corrected by a fit to HSE06's own levels at 39 k-points. Near the edges the fit misses a point that is left out of it by about 1 meV, on average.", "The bands have a gap of 3.25 eV, against a gap of 2.65 eV in r²SCAN with spin–orbit coupling.", "Within 0.3 eV of their top, the valence bands have maxima at the zone-boundary point k = (0, 0.5, 0) (one valley) and at the zone-boundary point k = (0.5, 0.5, 0) (one valley, in one spin–orbit branch, 0.14 eV lower). Here k is in the reciprocal axes of the conventional cell. Valleys with a barrier of under 15 meV between them count as one. Where the coupling parts the spins, a valley that is named for a point may lie beside it. Where two bands cross, the interpolation can make the crossing look like a valley.", "The sums count the calculated bands' states within 1.2 eV of the band edges, with BoltzTraP2's limit on the Fermi function's argument (fd._FD_XMAX) set to 60. For the second set, our script finds the mean squared velocity at each energy in bins of 0.005 meV, on up to eight randomly shifted k-meshes.", "BoltzTraP2 interpolated the bands from 373 k-points that symmetry leaves distinct, and misses further points near the edges by about 1 meV. The crystal's lattice planes lie up to 9.4 Å apart, so each k-point near a band edge was put on a line of 12 across the zone, at right angles to those planes. As a check, the sums were repeated with lines of half as many, and with a Fourier series that is smoother from one line to the next, each time with other random shifts. That changes the given tables of Seebeck coefficients and conductivities by 5% or less, with a coefficient's size taken as at least 86 μV/K and at most 500. Any that it changes by over 5%, or doesn't give, is null, as is an axis's coefficient wherever its conductivity is. So is any mass or power factor that rests on one, or itself changes by over 10%, or whose best doping isn't settled."]}, "run_times": {"this_property": ["r²SCAN+SOC single point with band energies, 7 runs (20 atoms, 36 k-points): from 11 s (bands at 16 k-points) to 63 s (bands at 55 k-points) on 16 vCPUs, summing to 2.7 min.", "Gaussian-process model of a hybrid's correction to the bands, 3 runs: 1 to 2 s each on 4 vCPUs (AMD EPYC), summing to 5 s.", "HSE06+SOC single point with band energies, 3 runs (20 atoms, 20 k-points, light settings): from 1.7 min (bands at 12 k-points) to 2.5 min (bands at 9 k-points) on 16 vCPUs (AMD EPYC), summing to 6.1 min.", "r²SCAN+SOC single point with band energies, 2 runs (20 atoms, 36 k-points, bands at 107 k-points): 86 s to 2.4 min each on 16 vCPUs (Intel Xeon).", "BoltzTraP2, band interpolation and Boltzmann transport, 3 runs (20 atoms, 16 bands): from 14 s to 18 s (both of those: 373 irreducible k-points) on 4 vCPUs (AMD EPYC), summing to 48 s.", "BoltzTraP2, band interpolation and search for valleys (20 atoms, 16 bands, 165 irreducible k-points): 3 s on 4 vCPUs (AMD EPYC).", "Together these used 3.4 vCPU-hours."]}}